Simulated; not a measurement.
{"formula": "La2RhIn", "space_group": "Pnma", "property": "relaxed structure and formation energy", "method": {"name": "r²SCAN", "program": "dft", "known_error": "On alloys and other crystals with few anions or none in our tests, it missed measured formation enthalpies by 0.05 eV per atom and volumes by 1.5% on average. Its competing phases and elements may have used any of our builds. Put on one zero, their energies agreed within 0.13 meV per atom in nine of ten, but about one magnetic run in fifty ended in another state."}, "notes": ["A learned potential took the relaxation's first steps, and DFT finished it. No distortion of lower symmetry was looked for, except any that an order of spins or orbitals brings, so the crystal may be unstable against one.", "The hull is built from a list of measured and predicted phases of these elements, in the same method. Most of those were relaxed by a learned potential and then loosely by DFT, which in a few left the potential's cell as it was.", "In our tests the cohesive energies of 22 transition metals missed by 0.4 eV per atom on average, and a compound carries its elements' errors in proportion.", "The states at the Fermi level are averaged over about 0.1 eV.", "The formation energy is relative to double hcp La, fcc Rh and tetragonal In.", "Our list of phases has no other structure of this formula, so none was compared."], "structure": {"cell": {"a": 7.7, "b": 7.647, "c": 7.739}, "sites": [["La", "8d", 0.1721, -0.0017, 0.1762], ["Rh", "4c", 0.13, 0.25, 0.867], ["In", "4c", 0.4962, 0.25, 0.9926]], "relaxed_in": "r²SCAN", "before_relaxation": {"source": "a guess, made by putting other elements into another crystal's structure, and relaxing or resizing it with learned potentials", "space_group": "Pnma", "cell": {"a": 7.746, "b": 7.523, "c": 7.764}, "sites": [["La", "8d", 0.1694, 0.0011, 0.1707], ["Rh", "4c", 0.1411, 0.25, 0.8592], ["In", "4c", 0.4975, 0.25, 0.9927]]}}, "values": {"formation_energy_eV_per_atom": -0.74, "energy_above_hull_meV_per_atom": 5, "cohesive_energy_eV_per_atom": 4.67, "band_gap_eV": 0.0, "states_at_fermi_level_per_eV_per_atom": 0.84, "unenhanced_sommerfeld_coefficient_mJ_per_K2_per_mol_of_atoms": 1.98, "density_g_per_cm3": 7.22, "volume_Å3_per_atom": 28.48, "magnetic_order": "none", "dimensions_of_bonding": 3, "is_polar": false, "nearest_neighbours_Å": {"La–Rh": 2.85, "Rh–In": 2.97}, "neighbours": {"La": "3 Rh (1 at 2.85, 1 at 3.02 and 1 at 3.09 Å), 4 In at 3.36 to 3.48 Å and 7 La at 3.80 to 4.05 Å", "Rh": "6 La (2 at 2.85, 2 at 3.02 and 2 at 3.09 Å) and 2 In at 2.97 and 2.98 Å", "In": "2 Rh at 2.97 and 2.98 Å (91° apart) and 8 La at 3.36 to 3.48 Å"}, "shortest_distances_of_other_pairs_Å": {"In–In": 3.83}, "lowest_mixture_of_other_formulas": [{"formula": "La11Rh4In9", "space_group": "Cmmm", "share_of_atoms": 0.667, "formation_energy_eV_per_atom": -0.757, "structure_is_from": "Alexandria"}, {"formula": "La4Rh3", "space_group": "I-43d", "share_of_atoms": 0.259, "formation_energy_eV_per_atom": -0.736, "structure_is_from": "the Materials Project"}, {"formula": "La5Rh3", "space_group": "P-1", "share_of_atoms": 0.074, "formation_energy_eV_per_atom": -0.67, "structure_is_from": "Alexandria"}], "energy_above_that_mixture_meV_per_atom": 5}, "notes_on_the_results": {"notes": ["No lower state came from starting with parallel or opposed spins."]}, "run_times": {"relaxation_and_ground_state": ["The learned potential PET-MAD, first guess at the structure, which DFT may not use (16 atoms): 11 s on 4 vCPUs (AMD EPYC).", "r²SCAN single point, 2 runs (16 atoms): 22 s (96 k-points, light settings) and 34 s (3×3×3 k-mesh, spin-polarised) on 4 vCPUs (AMD EPYC).", "r²SCAN single point, 9 runs (16 atoms): from 16 s to 29 s (both of those: 96 k-points, spin-polarised, light settings) on 16 vCPUs (AMD EPYC), summing to 3.1 min.", "r²SCAN relaxation (16 atoms, 96 k-points, 5 steps): 19 s on 16 vCPUs (AMD EPYC).", "r²SCAN single point with band energies (16 atoms, 96 k-points, bands at 91 k-points): 35 s on 16 vCPUs (AMD EPYC).", "Together these used 68 vCPU-minutes."]}}